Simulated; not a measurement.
{"formula": "C13H8BrI2NO", "space_group": "P-1", "property": "orbital make-up of the electronic states", "method": {"name": "r²SCAN+rVV10, with Löwdin's projections of the states", "program": "our DFT code", "known_error": "In our tests on 61 crystals, our DFT code and VASP agreed within 0.05 eV on a centre and 1 point on a share nine times in ten, but another choice of orbitals often changes a share by 10 to 60% of itself, and typically moves a centre by 0.1 eV, or by 0.3 for an early metal's d and 0.7 for a metal's p."}, "notes": ["Our DFT code projects the states on free atoms' orbitals, made orthogonal by Löwdin's method, and our own script averages over energy, so counts and shares are approximate.", "A shell's centre is the mean energy of the middle 80% of its filled states, over all its element's atoms, and its marks are the means around their 10% and 90% points. Its count includes its share of the bonds, so a formally empty shell has one too.", "Energies are from the valence-band top, and states are counted down to −12 eV. A shell may have gaps between its marks, so its centre is a mean and needn't be a level. Weight in a distant band can pull a mark far out, and the centre too.", "The shares of the highest filled and the lowest empty state are means over any states that are degenerate with them. Those within 0.3 eV can differ, since a flatter band nearby can outweigh that state.", "The rest of the states lies in shells that aren't named, such as most elements' outer s, or in no orbital, as between the atoms.", "These states are calculated without spin–orbit coupling, which would split Br 4p and I 5p.", "The remaining notes are on the crystal's structure and ground state.", "In a crystal of molecules, the gap in r²SCAN+rVV10 was typically 35 to 45% narrower than by G₀W₀ in our tests."], "caution": "Some of these results are doubtful; see the notes after them.", "values": {"filled_shells": {"C 2p": {"electrons_per_atom": 2.6, "centre_eV": -5.16, "lower_mark_eV": -9.5, "upper_mark_eV": -1.3}, "H 1s": {"electrons_per_atom": 0.6, "centre_eV": -6.39, "lower_mark_eV": -10.1, "upper_mark_eV": -3.5}, "O 2p": {"electrons_per_atom": 4.6, "centre_eV": -5.1, "lower_mark_eV": -9.3, "upper_mark_eV": -1.4}, "N 2p": {"electrons_per_atom": 3.5, "centre_eV": -4.44, "lower_mark_eV": -9.3, "upper_mark_eV": -1.3}, "I 5p": {"electrons_per_atom": 4.9, "centre_eV": -1.93, "lower_mark_eV": -4.7, "upper_mark_eV": -0.7}, "Br 4p": {"electrons_per_atom": 5.0, "centre_eV": -2.69, "lower_mark_eV": -5.7, "upper_mark_eV": -1.1}}, "shares_within_0.3_eV_of_the_valence_band_top_percent": {"C 2p": 54, "I 5p": 24, "O 2p": 11, "N 2p": 5, "Br 4p": 4, "the rest": 1}, "shares_within_0.3_eV_of_the_conduction_band_bottom_percent": {"C 2p": 76, "N 2p": 15, "O 2p": 2, "Br 4p": 2, "I 5p": 1, "the rest": 3}, "shares_of_the_highest_filled_state_percent": {"C 2p": 47, "I 5p": 34, "O 2p": 15, "N 2p": 1, "Br 4p": 1, "the rest": 1}, "shares_of_the_lowest_empty_state_percent": {"C 2p": 75, "N 2p": 17, "Br 4p": 3, "O 2p": 2, "I 5p": 1, "the rest": 3}}, "structure": {"cell": {"a": 7.764, "b": 8.848, "c": 11.212, "alpha": 90.6, "beta": 101.97, "gamma": 113.77}, "sites": [["C", "2i", 0.0055, 0.0928, 0.167], ["C", "2i", 0.0392, 0.3213, 0.3515], ["C", "2i", 0.0665, 0.8481, 0.6427], ["C", "2i", 0.0817, 0.9619, 0.7364], ["C", "2i", 0.107, 0.2621, 0.1629], ["C", "2i", 0.1251, 0.3779, 0.2544], ["C", "2i", 0.2655, 0.041, 0.531], ["C", "2i", 0.3191, 0.9495, 0.3372], ["C", "2i", 0.3506, 0.0786, 0.4265], ["C", "2i", 0.4089, 0.9918, 0.2387], ["C", "2i", 0.4524, 0.7193, 0.6865], ["C", "2i", 0.466, 0.2437, 0.4136], ["C", "2i", 0.4786, 0.8444, 0.7742], ["H", "2i", -0.0062, 0.003, 0.0961], ["H", "2i", 0.0515, 0.4093, 0.4242], ["H", "2i", 0.1608, 0.0944, 0.7354], ["H", "2i", 0.1604, 0.7943, 0.4254], ["H", "2i", 0.2025, 0.5097, 0.2502], ["H", "2i", 0.3047, 0.1457, 0.5992], ["H", "2i", 0.4115, 0.8151, 0.8514], ["H", "2i", 0.4877, 0.3402, 0.4829], ["O", "2i", 0.2088, 0.7924, 0.3471], ["N", "2i", 0.1503, 0.8909, 0.5421], ["I", "2i", 0.287, 0.4719, 0.7095], ["I", "2i", 0.3705, 0.7991, 0.1123], ["Br", "2i", 0.2218, 0.335, 0.0279]], "relaxed_in": "r²SCAN+rVV10", "starting_structure": "a measured one from the Crystallography Open Database"}, "ground_state": {"method": "r²SCAN+rVV10", "program": "our DFT code", "energy_above_hull_meV_per_atom": 302, "magnetic_order": "none"}, "notes_on_the_results": {"notes": ["What a shell has below the lowest energy that is counted, as in the 2s bands of N, O and F, is left out, so its count can be short. That limit may run through a band here, so the marks and centres of H 1s may depend on it.", "The remaining notes are on the crystal's structure and ground state.", "Its volume ends 6% smaller than in the measured structure from which it began. The calculation leaves out thermal and zero-point expansion."]}, "run_times": {"this_property": ["Our DFT code, r²SCAN+rVV10 single point with density of states (52 atoms, 36 k-points, 280-point k-mesh for the density of states): 5.3 min on 16 vCPUs (Intel Xeon)."]}}